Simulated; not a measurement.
{"formula": "Na2HfSi2O7", "space_group": "P-1", "property": "point defect", "of": {"defect": "Nb on Hf's site"}, "method": {"name": "DD-RSH-CAM supercell at one k-point, with the atoms held where r²SCAN left them after a search in PBEsol, and corrected for its size", "program": "VASP 6.6.1, with our DFT code for the band gap and the permittivities, and pydefect 0.10.1 for the correction", "known_error": "Seventeen donors' levels were 0.19 eV from measured ones on average, but the six deeper than 0.1 eV were 0.4 off and the worst 1.7."}, "notes": ["Charges from +1 to −3 were calculated, in a supercell of 96 atoms whose images lie 10.6 Å apart. There, at one mean-value k-point, away from Γ, VASP relaxed 21 defect structures with PBEsol, and then, with r²SCAN, the best at each charge that the defect held. A relaxation stops, often at its first step in the second functional, once it is predicted to gain under 4 meV more in the first or 8 meV in the second, and that gain is counted. One that runs out of steps may have up to 50 meV left. The size correction (after Kumagai and Oba) uses a static permittivity of 8.0 to 12.0 by axis.", "Where Nb has a partly filled d or f shell, its levels are less sure, since its structures and spins come from semilocal functionals, and a hybrid too can misplace such a shell.", "Each charge's spin was chosen at a k-point that splits degenerate levels, and in PBEsol unless another came close there, so a higher one may be the true one. Only the nearest neighbours are listed, so longer bonds may be left out.", "The remaining notes are on the crystal's structure and ground state.", "The gap in r²SCAN is typically 20 to 30% too narrow, by our tests."], "structure": {"cell": {"a": 5.43, "b": 6.558, "c": 8.839, "alpha": 70.98, "beta": 87.72, "gamma": 86.04}, "sites": [["Na", "2i", 0.2399, 0.3875, 0.1057], ["Na", "2i", 0.2604, 0.1539, 0.5072], ["Hf", "2i", 0.2783, 0.7925, 0.2725], ["Si", "2i", 0.1867, 0.5606, 0.6643], ["Si", "2i", 0.2737, 0.8516, 0.8549], ["O", "2i", 0.0363, 0.0092, 0.7863], ["O", "2i", 0.0978, 0.5062, 0.326], ["O", "2i", 0.2196, 0.6139, 0.8348], ["O", "2i", 0.2167, 0.7804, 0.5138], ["O", "2i", 0.3218, 0.7849, 0.0438], ["O", "2i", 0.3879, 0.3713, 0.6627], ["O", "2i", 0.4738, 0.0701, 0.2463]], "relaxed_in": "r²SCAN", "starting_structure": "a calculated one from the Materials Cloud three-dimensional crystals database, as copied in the data set Massive Atomic Diversity"}, "values": {"host_band_gap_eV": 8.79, "stable_charges": [1, 0, -1], "transition_levels": [{"charges": "+1/0", "above_valence_band_eV": 5.01, "below_conduction_band_eV": 3.79}, {"charges": "0/-1", "above_valence_band_eV": 6.64, "below_conduction_band_eV": 2.15}]}, "ground_state": {"method": "r²SCAN", "program": "our DFT code", "energy_above_hull_meV_per_atom": 0, "magnetic_order": "none"}, "notes_on_the_results": {"notes": ["VASP then ran DD-RSH-CAM on five of the defect's structures and on the perfect cell, with the atoms held. Those are the states that were stable in r²SCAN or might become so, with any other spin that lay lowest in PBEsol but that neither of the two could hold, and the hybrid hasn't tested any other charge. The valence-band top is the perfect cell's highest level, moved by r²SCAN's step from its k-point to the true top, and the gap of 8.8 eV is DD-RSH-CAM's by our DFT code. These values leave out spin–orbit coupling, which hardly changes the ground state's gap. DD-RSH-CAM's share of exact exchange falls from 100% at short range to 35% at long range, which is the inverse of the crystal's electronic permittivity, and is half way between at 0.3 Å. Where a band edge is made of d levels whose shell isn't full, DD-RSH-CAM's gap can be far too wide: by 1 to 3 eV in the monoxides from MnO to NiO (Liu et al., 2020, J. Phys.: Condens. Matter 32, 015502). In our tests it is 0.7 eV too wide in TiO₂, whose shell is empty, and in LiCoO₂, whose cobalt has no moment, it is 6.5 eV where HSE06 gives 4.2.", "As the Fermi level rises through the gap, the defect's charge goes from +1 to 0, then −1. (+1/0) lies 5.01 eV above the valence-band top and 3.79 eV below the conduction-band bottom. (0/−1) lies 6.64 eV above the valence-band top and 2.15 eV below the conduction-band bottom.", "Counting from the valence-band top, the study from r²SCAN's energies, in HSE06's gap of 6.5 eV, has (+1/0) at 3.97 eV; (0/−1) at 5.32 eV. That puts (+1/0) 2.50 eV and (0/−1) 1.16 eV below HSE06's conduction-band bottom.", "At a charge of +1, it has 6 O at 1.98 to 2.05 Å, where Hf had 6 O at 2.04 to 2.12 Å. At a charge of 0, with one unpaired electron and 92% of the atoms' spin on one Nb, it has 6 O at 2.01 to 2.15 Å, where Hf had 6 O at 2.04 to 2.12 Å. At a charge of −1, with two unpaired electrons and 96% of the atoms' spin on one Nb, it has 6 O at 2.10 to 2.25 Å, where Hf had 6 O at 2.04 to 2.12 Å."]}, "run_times": {"this_property": ["Our DFT code, r²SCAN DFPT permittivity and Born charges with their ground state (24 atoms, 45 k-points, further k-points of its own for the field's response): 23 s on 16 vCPUs (AMD EPYC).", "Our DFT code, RPA@r²SCAN dielectric matrix at one q-point with its ground state (24 atoms, 2 k-points, 1,238 empty bands, 150 eV screening cutoff): 56 s on 16 vCPUs (Intel Xeon).", "Our DFT code, DD-RSH-CAM single point (24 atoms, 18 k-points): 1.9 min on 16 vCPUs (Intel Xeon).", "Our DFT code, r²SCAN single point (24 atoms, 45 k-points): 7 s on 16 vCPUs (AMD EPYC).", "Our DFT code, HSE06 single point (24 atoms, 18 k-points): 53 s on 16 vCPUs (AMD EPYC).", "Our DFT code, r²SCAN single point with band energies (24 atoms, 72 k-points, bands at 4 k-points): 9 s on 16 vCPUs (AMD EPYC).", "Our DFT code, r²SCAN DFPT Γ-point phonons, permittivity and Born charges with their ground state (24 atoms, 45 k-points, further k-points of its own for the field's response): 70 s on 16 vCPUs (AMD EPYC).", "pydefect, finite-size charge corrections, 26 runs: 2 to 3 s each on 4 vCPUs, summing to 60 s.", "Its runs, timed or not, include those on the perfect crystal, and the semilocal search for the defect's structures."]}}